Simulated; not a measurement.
{"formula": "Na5GeP3", "space_group": "P2_1/c", "property": "spin–orbit splittings at the band edges", "method": {"name": "r²SCAN with spin–orbit coupling", "program": "dft", "known_error": "In our tests on 11 semiconductors with no atom heavier than tellurium, r²SCAN's split-off energies were typically 5% under the measured ones (in Carrier and Wei, arXiv:cond-mat/0403409), while its gaps are usually too narrow, and its spin splittings have had only one test against measurement (Sakano et al., arXiv:1205.3005)."}, "notes": ["The bands, and so the gap, were made self-consistent with spin–orbit coupling, with no atom moved.", "The crystal has an inversion, which with time reversal keeps every level twofold, so no band's spins are split.", "Coordinates of k are in the reciprocal axes of the conventional cell.", "The remaining notes are on the crystal's structure and ground state.", "The gap in r²SCAN is typically 20 to 30% too narrow, by our tests."], "caution": "The crystal's structure or ground state is in some doubt; see the notes after the results.", "structure": {"cell": {"a": 8.023, "b": 7.326, "c": 15.357, "beta": 121.38}, "sites": [["Na", "4e", 0.0607, 0.0053, 0.2418], ["Na", "4e", 0.2519, 0.5323, 0.584], ["Na", "4e", 0.3338, 0.6498, 0.2583], ["Na", "4e", 0.3408, 0.1636, 0.9191], ["Na", "4e", 0.413, 0.0164, 0.5877], ["Ge", "4e", 0.0141, 0.1427, 0.5865], ["P", "4e", 0.0206, 0.1868, 0.4336], ["P", "4e", 0.2632, 0.7376, 0.4191], ["P", "4e", 0.3112, 0.2358, 0.7272]], "relaxed_in": "r²SCAN", "starting_structure": "a calculated one from the Materials Project"}, "values": {"r²SCAN_gap_without_the_coupling_eV": 1.36, "r²SCAN_gap_with_the_coupling_eV": 1.36, "valence_top_at": "Γ", "conduction_bottom_at": "near k = (0.29, 0.42, −0.25)", "valence_spin_splitting_meV": 0, "valence_spin_splitting_coefficient_α_eV_Å": 0, "conduction_spin_splitting_meV": 0, "conduction_spin_splitting_coefficient_α_eV_Å": 0}, "ground_state": {"method": "r²SCAN", "program": "dft", "energy_above_hull_meV_per_atom": 0, "magnetic_order": "none"}, "notes_on_the_results": {"notes": ["Without the coupling, neither edge is a threefold level that lies clear of the other bands, so no split-off energy is given.", "The remaining notes are on the crystal's structure and ground state.", "Learned potentials relaxed some other structures of this formula and put them higher, and DFT didn't calculate them, so one may still be lower."]}, "run_times": {"this_property": ["r²SCAN+SOC single point with band energies (36 atoms, 18 k-points, with a search for the band edges over many further k-points): 40 s on 16 vCPUs (AMD EPYC)."]}}